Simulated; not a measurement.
{"material": "Pm-3m MgAu(110) on C2/m NbAs₂(20-1)", "family": "joints between two conductors", "design": {"substrate": "NbAs2", "film": "MgAu", "fit": 1}, "method": "One abrupt interface between two stoichiometric slabs in vacuum, at 0 K, with the film strained to the substrate. Indices are on the axes of each space group's standard setting. Each crystal was relaxed beforehand in r²SCAN+rVV10 in VASP. The learned potential PET-MAD ranked its faces and endings, and with D3 chose the arrangement, and but for magnetic metals and some other magnets set the film's thinning and inner displacements and each slab's far face, which DFT holds as they are. r²SCAN+rVV10 in our DFT code (PAW, 480 eV, dipole correction) relaxed up to 6 Å on each side of the interface, and the same atoms of each slab alone, for up to three pairs of endings. The values are those of the pair with the highest work of separation less the cost of its two cuts, which is the potential's less what the bare slabs gain in DFT.", "check_against_measurements": {"summary": "The works were compared with published values for 30 pairs. The 6 pairs of solid elements, whose values rest on estimated surface energies, were 0.27 J/m² off (root mean square), but the 24 of a metal on a carbide, nitride or boride, mostly measured as liquid drops and then raised by 28% (the median by which the solid metals' calculated surface energies exceed their liquids' measured surface tensions), were 1.3 J/m² too high on average, and their differences hardly beat predicting none (1.15 against 1.26 J/m²). The work functions of 41 faces, nearly all of elements, were 0.31 eV off, and 0.11 eV too low on average. Works between other compounds, and the distance, are unchecked. About a fifth of the library was added after this comparison: most of its magnets, ordered alloys and semimetals, every crystal of over 24 atoms, and those with Pr, Nd or a noble gas.", "properties": {"work of separation": {"bar": "missed, with an error in a change of 1.18 J/m², against a bar of 0.45 and 1.44 for predicting no change", "least_change_taken_as_resolved": "1.45 J/m²"}, "contact potential": {"bar": "missed, with an error in a change of 0.41 eV, against a bar of 0.30 and 0.82 for predicting no change", "least_change_taken_as_resolved": "0.45 eV"}}}, "warnings": ["Nothing tests how far the two crystals would react in time, or whether this interface could be grown. Other faces, endings or oxygen contents can give very different values."], "caution": "Some of these results are doubtful; see the notes after them.", "substrate": {"formula": "NbAs2", "space_group": "C2/m", "lattice_lengths_A": [9.362, 3.405, 7.82], "face": "(20-1)", "cells_in_the_ending": 1, "outer_planes_before_relaxing": "As₂, Nb at 0.8 Å, Nb at 1.9 Å, As₂ at 2.6 Å", "on_the_relaxed_bare_face": "each element's outermost atom lies at a depth of 0.0 Å for As and 0.8 Å for Nb", "bare_work_function_eV": 5.07}, "film": {"formula": "MgAu", "space_group": "Pm-3m", "lattice_lengths_A": [3.253, 3.253, 3.253], "face": "(110)", "cells_in_the_ending": 1, "outer_planes_before_relaxing": "MgAu, MgAu at 2.3 Å", "on_the_relaxed_bare_face": "each element's outermost atom lies at a depth of 0.0 Å for Mg and 0.2 Å for Au", "note": "The lattice lengths are the unstrained crystal's, and the bare levels the strained film's.", "bare_work_function_eV": 4.13}, "fit": "3 cells of MgAu(110) on 2 of NbAs₂(20-1), with [001] along [010], in 46.7 Å² and 66 atoms; the film is strained by +4.7% and −0.6% in the plane and −2.2% along its normal", "values": {"work_of_separation_J_per_m2": 1.81, "shortest_distance_across_A": 2.57, "contact_potential_eV": -0.94}, "standard_errors": {}, "definitions": {"work_of_separation_J_per_m2": "The energy to part the interface into two relaxed slabs, with the film still strained.", "shortest_distance_across_A": "The shortest distance between an atom of the substrate and one of the film.", "contact_potential_eV": "The film's work function less the substrate's, on the bare faces that join."}, "search": ["the learned potential PET-MAD, with D3's dispersion, relaxed 32 placings, and has a work of separation of 2.17 J/m² for this one", "NbAs₂ ends, before relaxing and in one cell of its face, in As₂, Nb at 0.8 Å, Nb at 1.9 Å, As₂ at 2.6 Å", "MgAu ends, before relaxing and in one cell of its face, in MgAu, MgAu at 2.3 Å"], "other_endings": [], "bonding": "shortest distance across 2.57 Å (Mg–As, the film's atom first); contacts within 1.17 times their covalent radii and 0.7 Å of both atoms' shortest: Mg–As 12.8 per nm² at 2.57–2.93 Å, Au–As 8.6 per nm² at 2.57–2.90 Å, Au–Nb 2.1 per nm² at 3.24 Å, Mg–Nb 2.1 per nm² at 3.25 Å", "structure": {"cell_A": [[3.404, 0.0, 0.0], [0.0, 13.717, 0.0], [0.0, 0.0, 38.4]], "symbols": "As As Nb Nb As As As As Nb Nb As As As As Nb Nb As As As As Nb Nb As As As As Nb Nb As As As As Nb Nb As As Mg Au Mg Au Mg Au Mg Au Mg Au Mg Au Mg Au Mg Au Mg Au Mg Au Mg Au Mg Au Mg Au Mg Au Mg Au", "substrate_atoms": 36, "positions_from_the_learned_potential_A": [[0.0, 6.19, 7.68], [0.0, 2.37, 7.88], [1.7, 4.29, 8.48], [0.0, 0.28, 9.57], [1.7, 2.24, 10.14], [0.0, 5.13, 10.39], [1.7, 6.85, 12.27], [1.7, 2.92, 12.49], [0.0, 4.88, 13.09], [1.7, 0.85, 14.19], [3.4, 2.81, 14.79], [1.7, 5.73, 15.01], [1.7, 0.58, 16.88], [0.0, 3.48, 17.14], [1.71, 5.45, 17.73], [0.0, 1.4, 18.79], [1.7, 3.31, 19.5], [0.0, 6.35, 19.56], [1.71, 13.05, 7.68], [1.71, 9.23, 7.88], [0.0, 11.15, 8.48], [1.7, 7.13, 9.57], [3.4, 9.1, 10.14], [1.7, 11.99, 10.39], [0.0, 13.71, 12.27], [0.0, 9.77, 12.49], [1.7, 11.73, 13.09], [3.4, 7.7, 14.19], [1.7, 9.66, 14.79], [0.0, 12.58, 14.99], [0.0, 7.44, 16.9], [1.71, 10.34, 17.12], [0.0, 12.3, 17.68], [1.7, 8.31, 18.82], [0.0, 10.25, 19.48], [1.7, 13.16, 19.54], [1.73, 5.18, 30.72], [0.03, 2.89, 30.54], [1.73, 2.89, 28.41], [0.02, 5.17, 28.41], [1.73, 5.18, 26.17], [0.03, 2.89, 26.17], [1.72, 2.92, 23.92], [0.02, 5.14, 23.78], [1.72, 5.24, 21.53], [0.02, 2.88, 21.68], [1.73, 0.6, 30.72], [0.03, 12.03, 30.54], [1.73, 12.04, 28.41], [0.02, 0.6, 28.41], [1.73, 0.6, 26.17], [0.03, 12.04, 26.17], [1.73, 12.02, 24.02], [0.03, 0.64, 23.94], [1.72, 0.71, 21.75], [0.03, 12.08, 21.97], [1.73, 9.75, 30.72], [0.03, 7.46, 30.54], [1.73, 7.46, 28.41], [0.02, 9.75, 28.41], [1.73, 9.75, 26.17], [0.03, 7.46, 26.17], [1.73, 7.43, 23.96], [0.02, 9.69, 23.9], [1.72, 9.88, 21.63], [0.04, 7.61, 21.81]], "relaxed_positions_A": [[0.0, 6.19, 7.68], [0.0, 2.37, 7.88], [1.7, 4.29, 8.48], [0.0, 0.28, 9.57], [1.7, 2.24, 10.14], [0.0, 5.13, 10.39], [1.7, 6.85, 12.27], [1.7, 2.92, 12.49], [0.0, 4.88, 13.09], [1.7, 0.85, 14.19], [3.4, 2.81, 14.79], [1.7, 5.74, 15.02], [1.7, 0.58, 16.91], [0.0, 3.5, 17.15], [1.7, 5.48, 17.73], [-0.0, 1.44, 18.82], [1.7, 3.33, 19.55], [0.0, 6.37, 19.59], [1.71, 13.05, 7.68], [1.71, 9.23, 7.88], [0.0, 11.15, 8.48], [1.7, 7.13, 9.57], [3.4, 9.1, 10.14], [1.7, 11.99, 10.39], [0.0, 13.71, 12.27], [0.0, 9.77, 12.49], [1.7, 11.73, 13.09], [3.4, 7.7, 14.19], [1.7, 9.66, 14.79], [-0.0, 12.6, 15.01], [0.0, 7.46, 16.91], [1.7, 10.35, 17.13], [-0.0, 12.31, 17.72], [1.7, 8.33, 18.84], [0.0, 10.26, 19.55], [1.7, 13.18, 19.59], [1.73, 5.14, 30.81], [0.03, 2.85, 30.63], [1.73, 2.85, 28.5], [0.02, 5.13, 28.51], [1.73, 5.14, 26.27], [0.03, 2.85, 26.27], [1.73, 2.9, 23.99], [0.02, 5.11, 23.91], [1.72, 5.21, 21.66], [0.02, 2.87, 21.73], [1.73, 0.56, 30.81], [0.03, 11.99, 30.63], [1.73, 12.0, 28.5], [0.02, 0.56, 28.51], [1.73, 0.56, 26.27], [0.03, 12.0, 26.27], [1.73, 12.0, 24.02], [0.02, 0.6, 24.01], [1.73, 0.71, 21.83], [0.03, 12.02, 21.85], [1.73, 9.71, 30.81], [0.03, 7.42, 30.63], [1.73, 7.42, 28.5], [0.02, 9.71, 28.51], [1.73, 9.71, 26.27], [0.03, 7.42, 26.27], [1.73, 7.41, 24.03], [0.02, 9.68, 24.03], [1.73, 9.78, 21.75], [0.03, 7.56, 21.86]], "largest_force_eV_per_A": 0.021}, "notes_on_the_results": {"warnings": ["NbAs₂ has few states at its Fermi level, which its faces, strain or doping can therefore move, and it's calculated without spin–orbit coupling."]}, "run_times": ["structure search with the learned potential PET-MAD and D3 (66 atoms): 77 s on 16 vCPUs (Intel Xeon).", "r²SCAN+rVV10 relaxation of a slab in our DFT code, 3 runs (30 to 66 atoms): 51 to 272 s each on 16 vCPUs (Intel Xeon).", "r²SCAN+rVV10 single point of a slab in our DFT code, 3 runs (30 to 66 atoms): 86 to 381 s each on 16 vCPUs (Intel Xeon)."]}